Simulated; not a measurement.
{"material": "amorphous SiO₂/largely crystalline HfO₂ with an oxide layer of 75% Ti and 25% Tc", "family": "dipole layers between amorphous silica and largely crystalline hafnia", "design": {"dopant": "Tc", "codopant": "Ti", "share": 75}, "added_cations_1e14_per_cm2": {"Tc": 1.81, "Ti": 5.44}, "method": "Learned potentials made this structure. NEP89 quenched the two films, and PET-MAD relaxed them, and then, with every mass set to 25 u, melted the middle of the stack at 5000 K, held it at 3200 K for 4.5 ps, cooled it to 1400 K in 9 ps and then to 100 K, and relaxed it. r²SCAN at 500 eV (PAW, Γ point, dipole correction) then relaxed it for up to 12 steps, towards 0.12 eV/Å. Atoms tagged 0 stayed where the potentials put them, and those tagged 2 moved as one body. The undoped stacks' and crystalline oxides' values were calculated beforehand in the DFT code, with the same PAW files. A threshold shift is the vacuum step of a blank, which is the same stack with a layer of HfO₂, less this stack's. In trials with Tc alone, no chain of bonds joined the silica to the hafnia in 8 of 11 cells. The shift of such a cell is that of two separate faces with the oxide between them, and not of a bonded gate stack.", "check_against_measurements": "This method missed its check: for six elements, differences between mean shifts were 0.32 V off, where 0.25 was allowed and predicting no change gives 0.44. That supports a large change's direction, and not its size. The other quantities are unchecked. No measured shift was compared for Tc. Measured with Ti alone, in other stacks: about +0.25 V for 1 nm of its oxide (Maeng et al., Applied Physics Letters 96, 082905, 2010).", "limits": "There is no silicon channel, gate metal or fixed charge, and the layer was put at the interface by hand. The potentials have no explicit long-range electrostatics. PET-MAD's energies favour large dipoles more than r²SCAN's do, so it probably exaggerates differences between layers. The slab's free faces can set its gap. The melt's height is fixed by an assumed volume for each oxide, which the added thickness mostly repeats.", "note": "This is one small glass. Its step scatters from glass to glass by 0.6 to 1.2 V, depending on the layer, so only the mean of many is a prediction. A state's shares are as the DFT code divides it among the atoms, and another division would give other shares.", "zero_of_the_shifts": "The blank only adds HfO₂ to HfO₂, which should shift nothing, yet its vacuum step lies 0.26 ± 0.05 V from that of the stack with no layer, for an unknown cause. So the zero of these shifts is unsure by about that much, and those from the blank were mostly more negative than the measured ones.", "threshold_shift_of_all_cells_V": {"mean": -0.349, "standard_error": 0.079, "cells": 114, "mean_from_the_stack_with_no_layer": -0.101}, "r2SCAN": {"vacuum_step_hafnia_less_silica_eV": -0.994, "slab_gap_eV": 1.678, "highest_filled_state_shares": {"O": 0.94, "Si": 0.0, "Hf": 0.04, "Ti": 0.02, "Tc": 0.0}, "lowest_empty_state_shares": {"O": 0.49, "Si": 0.01, "Hf": 0.0, "Ti": 0.02, "Tc": 0.48}, "threshold_shift_V": -1.01, "largest_force_left_eV_per_angstrom": 0.088, "dopants": {"Tc": {"effective_coordination_number": 3.87, "oxygen_bond_angstrom": 1.715, "share_of_its_oxygens_on_Si": 0.12, "share_of_its_oxygens_on_Hf": 0.12}, "Ti": {"effective_coordination_number": 4.27, "oxygen_bond_angstrom": 1.878, "share_of_its_oxygens_on_Si": 0.14, "share_of_its_oxygens_on_Hf": 0.59}}, "Si_O_Si_bridges": 46, "oxygens_on_one_Si": 4, "O_O_bonds": 0}, "structure_from_the_learned_potentials": {"cell_angstrom": [10.5, 10.5, 31.0], "elements": "O O Si O Si Si Si O O O O Si O O O O O O O Si O Si O Si O Si Si O O Si O Si O O O O O Si O O Si O Si Si O O Si O O O O Si Si O O O Si O Si O O O O O O O O Si O Si Si O Hf O O Hf O Hf O O Hf O Hf O O O O O Hf Hf O O Hf O O O O Hf O O Hf O O O O O O O Hf Hf O O O O Hf O Hf O Hf Hf O O Hf Hf Hf O O Hf O O Hf O Hf O O O O Hf O Hf O O O O Ti O O O O O O O Ti O O O O O O O O O Tc Ti Ti O Ti Ti O O Tc", "tags": "011100011011011010010101011011011011110001000101111110110001100010011101221111111222212112211211212112111122122121222221122211212222211122112121111111111111111111111111111", "positions_angstrom": [[1.367, 3.552, 9.492], [3.444, 4.861, 10.778], [6.909, 4.806, 10.026], [4.694, 3.671, 12.72], [2.68, 0.043, 7.697], [1.785, 3.06, 7.996], [7.221, 2.867, 6.381], [4.366, 8.944, 13.458], [8.199, 1.162, 11.242], [1.906, 1.447, 7.929], [6.23, 9.734, 11.651], [3.58, 7.736, 12.716], [5.672, 4.278, 9.084], [8.998, 0.406, 14.21], [4.335, 6.307, 12.891], [3.459, 10.0, 9.043], [3.169, 2.088, 14.297], [0.466, 3.497, 7.071], [2.461, 7.602, 9.023], [2.387, 1.251, 15.459], [6.526, 1.433, 5.98], [0.542, 7.436, 13.344], [8.234, 2.994, 7.733], [7.621, 10.16, 10.954], [9.153, 5.465, 7.003], [4.647, 5.079, 11.878], [7.505, 1.009, 14.42], [6.089, 9.77, 7.214], [9.493, 3.392, 12.604], [5.337, 10.133, 12.932], [8.081, 5.749, 9.322], [10.402, 9.196, 11.273], [1.067, 4.709, 11.79], [5.876, 3.805, 6.594], [1.011, 0.667, 14.798], [8.795, 9.148, 11.376], [6.03, 5.562, 11.178], [2.127, 3.899, 10.892], [10.291, 7.312, 8.316], [7.688, 7.738, 7.791], [4.943, 3.433, 7.905], [6.393, 10.381, 14.103], [8.811, 6.591, 8.124], [9.366, 3.856, 6.851], [3.839, 0.305, 6.549], [3.616, 8.233, 11.168], [5.399, 0.698, 6.946], [2.583, 2.554, 11.696], [7.588, 2.776, 17.857], [0.968, 4.038, 14.366], [0.367, 7.746, 11.773], [0.071, 4.519, 13.031], [8.157, 2.614, 12.014], [5.242, 8.067, 9.004], [7.591, 3.6, 10.871], [2.24, 2.274, 16.712], [3.756, 8.474, 9.575], [8.5, 3.417, 5.461], [6.584, 8.789, 8.381], [4.551, 0.969, 12.462], [10.175, 6.035, 13.483], [1.533, 9.385, 7.401], [3.312, 3.668, 7.694], [7.314, 9.8, 9.43], [7.329, 2.271, 13.378], [0.505, 9.265, 9.793], [5.182, 1.82, 8.136], [10.469, 10.298, 13.924], [8.876, 3.86, 15.598], [3.753, 2.322, 12.815], [1.046, 8.33, 8.579], [0.377, 10.366, 12.324], [8.442, 9.621, 24.004], [4.944, 0.556, 25.531], [3.319, 8.996, 19.884], [1.361, 10.496, 20.083], [1.341, 6.826, 21.542], [5.16, 5.294, 20.107], [8.466, 9.408, 21.807], [4.986, 9.287, 21.877], [10.206, 2.691, 21.368], [10.189, 5.488, 23.723], [1.438, 4.369, 24.008], [3.192, 0.233, 23.72], [3.19, 5.48, 23.713], [3.103, 0.973, 19.281], [10.192, 0.238, 23.712], [6.858, 4.12, 20.035], [1.279, 5.36, 19.949], [6.692, 6.956, 25.105], [1.44, 0.555, 25.533], [8.318, 1.644, 21.476], [4.892, 10.413, 20.174], [1.437, 2.997, 25.482], [3.181, 10.449, 16.034], [1.438, 4.108, 21.847], [4.937, 2.998, 25.486], [8.474, 5.334, 20.3], [3.19, 2.954, 23.526], [9.053, 7.849, 17.605], [6.496, 2.642, 21.358], [8.439, 5.808, 25.539], [6.323, 4.844, 16.16], [4.422, 3.364, 19.666], [4.739, 1.478, 21.507], [1.38, 9.365, 21.791], [10.19, 8.211, 23.526], [6.691, 8.21, 23.522], [6.752, 7.911, 21.469], [10.192, 6.958, 25.11], [4.941, 5.807, 25.528], [1.46, 6.651, 18.339], [10.192, 2.962, 23.525], [10.068, 4.089, 19.934], [3.192, 6.953, 25.101], [3.191, 8.206, 23.517], [10.192, 1.705, 25.106], [6.693, 0.237, 23.714], [6.692, 1.703, 25.11], [3.143, 2.91, 21.301], [8.45, 6.789, 21.788], [8.442, 0.555, 25.532], [1.441, 9.62, 24.004], [3.191, 1.703, 25.11], [10.156, 7.947, 21.488], [4.938, 4.091, 21.926], [8.44, 8.25, 25.478], [3.222, 7.681, 21.437], [4.94, 8.248, 25.475], [8.443, 2.997, 25.48], [4.94, 4.365, 24.007], [6.692, 5.484, 23.716], [8.441, 4.372, 24.01], [3.681, 7.817, 16.735], [7.111, 1.379, 15.92], [5.101, 6.775, 21.576], [1.443, 8.248, 25.476], [4.942, 9.619, 24.004], [10.178, 1.162, 19.847], [8.394, 0.147, 20.081], [1.443, 5.807, 25.534], [1.47, 9.435, 18.092], [6.686, 2.958, 23.529], [6.943, 6.724, 19.658], [3.338, 9.394, 17.491], [2.172, 7.442, 13.468], [10.464, 8.68, 14.24], [5.073, 10.086, 18.032], [3.236, 5.11, 15.979], [6.549, 1.224, 19.683], [2.089, 3.518, 19.371], [7.844, 10.168, 18.033], [0.227, 7.939, 18.348], [6.693, 9.186, 19.927], [4.936, 2.164, 17.432], [4.766, 5.715, 18.187], [10.026, 6.672, 19.813], [8.489, 5.275, 17.929], [1.578, 1.563, 21.426], [10.138, 9.16, 19.815], [3.216, 5.882, 20.349], [8.529, 4.112, 21.944], [7.782, 4.16, 16.844], [3.29, 2.546, 18.289], [6.35, 1.096, 17.577], [6.341, 7.586, 16.88], [4.911, 6.435, 16.67], [7.384, 8.329, 18.14], [0.741, 4.357, 17.216], [0.898, 6.522, 15.69], [1.507, 4.964, 15.862]]}, "structure_after_r2SCAN": {"cell_angstrom": [10.5, 10.5, 31.0], "elements": "O O Si O Si Si Si O O O O Si O O O O O O O Si O Si O Si O Si Si O O Si O Si O O O O O Si O O Si O Si Si O O Si O O O O Si Si O O O Si O Si O O O O O O O O Si O Si Si O Hf O O Hf O Hf O O Hf O Hf O O O O O Hf Hf O O Hf O O O O Hf O O Hf O O O O O O O Hf Hf O O O O Hf O Hf O Hf Hf O O Hf Hf Hf O O Hf O O Hf O Hf O O O O Hf O Hf O O O O Ti O O O O O O O Ti O O O O O O O O O Tc Ti Ti O Ti Ti O O Tc", "tags": "011100011011011010010101011011011011110001000101111110110001100010011101221111111222212112211211212112111122122121222221122211212222211122112121111111111111111111111111111", "positions_angstrom": [[1.367, 3.552, 9.492], [3.451, 4.871, 10.755], [6.914, 4.804, 10.026], [4.736, 3.663, 12.667], [2.68, 0.043, 7.697], [1.785, 3.06, 7.996], [7.221, 2.867, 6.381], [4.416, 8.927, 13.464], [8.22, 1.163, 11.23], [1.906, 1.447, 7.929], [6.287, 9.713, 11.687], [3.61, 7.741, 12.71], [5.672, 4.278, 9.084], [9.025, 0.38, 14.198], [4.338, 6.3, 12.869], [3.459, 10.0, 9.043], [3.172, 2.13, 14.222], [0.466, 3.497, 7.071], [2.461, 7.602, 9.023], [2.377, 1.385, 15.426], [6.526, 1.433, 5.98], [0.579, 7.422, 13.363], [8.234, 2.994, 7.733], [7.649, 10.155, 10.951], [9.153, 5.465, 7.003], [4.658, 5.081, 11.852], [7.547, 1.005, 14.427], [6.089, 9.77, 7.214], [9.508, 3.387, 12.596], [5.383, 10.124, 12.953], [8.081, 5.749, 9.322], [10.429, 9.185, 11.285], [1.127, 4.646, 11.845], [5.876, 3.805, 6.594], [1.027, 0.703, 14.801], [8.824, 9.148, 11.367], [6.04, 5.58, 11.161], [2.156, 3.881, 10.882], [10.291, 7.312, 8.316], [7.688, 7.738, 7.791], [4.943, 3.433, 7.905], [6.412, 10.39, 14.144], [8.811, 6.591, 8.124], [9.366, 3.856, 6.851], [3.839, 0.305, 6.549], [3.63, 8.255, 11.167], [5.399, 0.698, 6.946], [2.661, 2.512, 11.603], [7.463, 3.048, 17.72], [0.952, 3.952, 14.407], [0.379, 7.735, 11.79], [0.104, 4.481, 13.072], [8.173, 2.612, 12.01], [5.242, 8.067, 9.004], [7.591, 3.598, 10.871], [2.212, 2.522, 16.588], [3.756, 8.474, 9.575], [8.5, 3.417, 5.461], [6.584, 8.789, 8.381], [4.603, 0.951, 12.456], [10.223, 6.014, 13.484], [1.533, 9.385, 7.401], [3.312, 3.668, 7.694], [7.314, 9.8, 9.43], [7.354, 2.254, 13.374], [0.505, 9.265, 9.793], [5.182, 1.82, 8.136], [10.509, 10.295, 13.933], [8.843, 4.067, 15.52], [3.802, 2.313, 12.756], [1.046, 8.33, 8.579], [0.418, 10.349, 12.334], [8.51, 9.764, 23.978], [5.012, 0.7, 25.505], [3.408, 9.144, 19.831], [1.414, 10.666, 20.064], [1.403, 6.981, 21.494], [5.208, 5.462, 20.062], [8.532, 9.56, 21.786], [5.04, 9.443, 21.85], [10.281, 2.859, 21.348], [10.257, 5.632, 23.696], [1.505, 4.513, 23.982], [3.26, 0.376, 23.693], [3.258, 5.623, 23.687], [3.157, 1.121, 19.206], [10.26, 0.381, 23.685], [6.918, 4.303, 20.007], [1.34, 5.522, 19.889], [6.76, 7.099, 25.078], [1.508, 0.698, 25.506], [8.379, 1.803, 21.458], [4.958, 10.576, 20.157], [1.505, 3.14, 25.456], [3.203, 10.659, 16.097], [1.497, 4.264, 21.816], [5.005, 3.142, 25.46], [8.538, 5.498, 20.274], [3.257, 3.098, 23.5], [9.11, 8.039, 17.561], [6.572, 2.819, 21.332], [8.507, 5.952, 25.512], [6.324, 5.143, 16.04], [4.475, 3.539, 19.587], [4.803, 1.654, 21.454], [1.463, 9.512, 21.754], [10.258, 8.355, 23.499], [6.759, 8.353, 23.495], [6.82, 8.076, 21.449], [10.259, 7.102, 25.084], [5.009, 5.95, 25.501], [1.498, 6.821, 18.288], [10.26, 3.105, 23.498], [10.126, 4.258, 19.919], [3.26, 7.097, 25.075], [3.259, 8.349, 23.491], [10.26, 1.848, 25.08], [6.761, 0.38, 23.688], [6.76, 1.846, 25.083], [3.204, 3.09, 21.266], [8.511, 6.938, 21.769], [8.51, 0.698, 25.506], [1.509, 9.763, 23.977], [3.259, 1.846, 25.084], [10.218, 8.097, 21.466], [4.999, 4.247, 21.878], [8.508, 8.394, 25.451], [3.284, 7.841, 21.409], [5.008, 8.391, 25.449], [8.511, 3.14, 25.454], [5.008, 4.508, 23.981], [6.76, 5.628, 23.69], [8.509, 4.515, 23.983], [3.703, 8.004, 16.709], [7.207, 1.401, 15.931], [5.171, 6.934, 21.529], [1.511, 8.392, 25.45], [5.01, 9.762, 23.977], [10.241, 1.335, 19.842], [8.463, 0.315, 20.078], [1.511, 5.951, 25.507], [1.519, 9.604, 18.095], [6.754, 3.101, 23.502], [7.04, 6.934, 19.614], [3.378, 9.56, 17.522], [2.206, 7.468, 13.461], [10.515, 8.677, 14.261], [5.146, 10.236, 18.023], [3.243, 5.064, 16.146], [6.618, 1.415, 19.648], [2.144, 3.661, 19.352], [7.912, 10.346, 18.049], [0.268, 8.108, 18.33], [6.752, 9.377, 19.926], [4.947, 2.27, 17.37], [4.865, 5.969, 18.159], [10.079, 6.841, 19.779], [8.501, 5.493, 17.874], [1.663, 1.724, 21.389], [10.194, 9.332, 19.804], [3.272, 6.037, 20.312], [8.585, 4.26, 21.909], [7.763, 4.434, 16.758], [3.347, 2.704, 18.235], [6.4, 1.222, 17.571], [6.386, 7.821, 16.867], [4.978, 6.668, 16.63], [7.446, 8.491, 18.149], [0.681, 4.445, 17.331], [0.984, 6.376, 15.591], [1.536, 4.829, 15.943]]}, "run_times": ["melt and quench of 2 cells with the learned potential PET-MAD, 64 runs (171 atoms): 2,274 to 5,690 s each on 4 vCPUs (AMD EPYC, Intel Xeon).", "r²SCAN relaxation, 128 runs (171 atoms): 137 to 883 s each on 16 vCPUs (AMD EPYC, Intel Xeon).", "HSE06 single point, 3 runs (171 atoms): 1,009 to 1,162 s each on 16 vCPUs (AMD EPYC)."]}